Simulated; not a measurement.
{"formula": "CuAu14In", "space_group": "Amm2", "property": "relaxed structure and formation energy", "method": {"name": "r²SCAN", "program": "dft", "known_error": "On alloys and other crystals with few anions or none in our tests, it missed measured formation enthalpies by 0.05 eV per atom and volumes by 1.5% on average. Its competing phases and elements may have used any of our builds. Put on one zero, their energies agreed within 0.13 meV per atom in nine of ten, but about one magnetic run in fifty ended in another state."}, "notes": ["A learned potential took the relaxation's first steps, and DFT finished it. No distortion of lower symmetry was looked for, except any that an order of spins or orbitals brings, so the crystal may be unstable against one.", "The values with spin–orbit coupling rest on a further run, with no atom moved. All the others leave it out.", "The hull is built from a list of measured and predicted phases of these elements, in the same method. Most of those were relaxed by a learned potential and then loosely by DFT, which in a few left the potential's cell as it was.", "In our tests the cohesive energies of 22 transition metals missed by 0.4 eV per atom on average, and a compound carries its elements' errors in proportion.", "The states at the Fermi level are averaged over about 0.1 eV.", "A label such as Au1 counts that element's sites, in the structure's order.", "The formation energy is relative to fcc Cu, fcc Au and tetragonal In.", "Our list of phases has no other structure of this formula, so none was compared."], "values": {"formation_energy_eV_per_atom": -0.027, "energy_above_hull_meV_per_atom": 17, "cohesive_energy_eV_per_atom": 3.42, "band_gap_eV": 0.0, "states_at_fermi_level_per_eV_per_atom": 0.31, "unenhanced_sommerfeld_coefficient_mJ_per_K2_per_mol_of_atoms": 0.72, "density_g_per_cm3": 17.49, "volume_Å3_per_atom": 17.42, "magnetic_order": "none", "formation_energy_with_spin_orbit_eV_per_atom": -0.028, "band_gap_with_spin_orbit_eV": 0.0, "states_at_fermi_level_with_spin_orbit_per_eV_per_atom": 0.32, "dimensions_of_bonding": 3, "is_polar": true, "nearest_neighbours_Å": {"Cu–Au": 2.84, "Au–Au": 2.86, "Au–In": 2.86}, "neighbours": {"Cu": "10 Au at 2.84 to 2.90 Å and 2 In at 2.93 Å [anticuboctahedron]", "Au1, Au2 and Au6": "12 Au at 2.88 to 2.97 Å [anticuboctahedron]", "Au3": "11 Au at 2.86 to 2.97 Å and 1 Cu at 2.87 Å [cuboctahedron]", "Au4": "11 Au at 2.89 to 2.94 Å and 1 In at 2.94 Å [cuboctahedron]", "Au5": "8 Au at 2.87 to 2.96 Å, 2 In at 2.88 and 2.91 Å and 2 Cu at 2.89 and 2.90 Å [anticuboctahedron]", "Au7": "1 Cu at 2.84 Å, 10 Au at 2.86 to 2.98 Å and 1 In at 2.86 Å [cuboctahedron]", "In": "10 Au at 2.86 to 2.94 Å and 2 Cu at 2.93 Å [anticuboctahedron]"}, "lowest_mixture_of_other_formulas": [{"formula": "Au", "share_of_atoms": 0.438}, {"formula": "Au5In", "space_group": "R32", "share_of_atoms": 0.375, "formation_energy_eV_per_atom": -0.095, "structure_is_from": "Alexandria"}, {"formula": "CuAu2", "space_group": "I4/mmm", "share_of_atoms": 0.188, "formation_energy_eV_per_atom": -0.046, "structure_is_from": "Alexandria"}], "energy_above_that_mixture_meV_per_atom": 17}, "structure": {"cell": {"a": 9.507, "b": 5.87, "c": 9.991}, "sites": [["Cu", "2a", 0, 0, 0], ["Au", "2b", 0.5, 0, 0.1587], ["Au", "2b", 0.5, 0, 0.6592], ["Au", "4c", 0.2444, 0, 0.8307], ["Au", "4c", 0.2524, 0, 0.3294], ["Au", "4d", 0, 0.2476, 0.2499], ["Au", "4e", 0.5, 0.2485, 0.9104], ["Au", "8f", 0.2434, 0.246, 0.078], ["In", "2a", 0, 0, 0.4991]], "relaxed_in": "r²SCAN", "before_relaxation": {"source": "a calculated one from the Alexandria database", "space_group": "Amm2", "cell": {"a": 9.542, "b": 5.933, "c": 10.222}, "sites": [["Cu", "2a", 0, 0, 0], ["Au", "2b", 0.5, 0, 0.1625], ["Au", "2b", 0.5, 0, 0.6633], ["Au", "4c", 0.2454, 0, 0.8331], ["Au", "4c", 0.2529, 0, 0.3311], ["Au", "4d", 0, 0.2478, 0.25], ["Au", "4e", 0.5, 0.2487, 0.9145], ["Au", "8f", 0.2445, 0.2463, 0.0799], ["In", "2a", 0, 0, 0.4992]]}}, "notes_on_the_results": {"notes": ["The relaxed crystal is itself among the listed phases, one from Alexandria.", "No lower state came from starting with parallel spins."]}, "run_times": {"relaxation_and_ground_state": ["The learned potential PET-MAD, first guess at the structure, which DFT may not use (16 atoms): 13 s on 4 vCPUs (AMD EPYC).", "r²SCAN single point, 2 runs (16 atoms): 32 s (32 k-points, spin-polarised) and 32 s (120 k-points, light settings) on 4 vCPUs (Intel Xeon).", "r²SCAN single point, 3 runs (16 atoms): from 16 s (120 k-points, spin-polarised, light settings) to 38 s (768 k-points) on 16 vCPUs, summing to 74 s.", "r²SCAN relaxation, 2 runs (16 atoms): 16 s (144 k-points, 7 steps) and 68 s (768 k-points, 8 steps) on 16 vCPUs (AMD EPYC).", "r²SCAN single point with band energies (16 atoms, 180 k-points, bands at 154 k-points): 35 s on 16 vCPUs (AMD EPYC).", "r²SCAN single point with density of states (16 atoms, 75 k-points, 600-point k-mesh for the density of states): 27 s on 16 vCPUs (Intel Xeon).", "r²SCAN+SOC single point with density of states (16 atoms, 75 k-points, 600-point k-mesh for the density of states): 65 s on 16 vCPUs (AMD EPYC).", "Together these used 81 vCPU-minutes."]}}